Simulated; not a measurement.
{"formula": "Gd6Co2Al", "space_group": "Immm", "property": "Bader charges", "method": {"name": "r²SCAN, with Bader's analysis of the density", "program": "our DFT code", "known_error": "In our tests on over 100 crystals, our DFT code's and VASP's mean charges of an element differed by 0.01 e in the median, and by about 0.3 e at most, in perchlorates, where our DFT code's match a calculation with all the electrons."}, "notes": ["Sites are numbered by element in the order of the structure's list, and are given only where an element's atoms differ by 0.05 e or more.", "A Bader charge is not an oxidation state: in a salt it's usually smaller, and in an alloy it also counts how the atoms share the space.", "Our own script averages the atoms' charges, and gives any maximum of the density on a bond between two like atoms of a non-metal or metalloid to those atoms.", "Electrons between the atoms, as in an electride, count as an atom's unless the density has a maximum there.", "The remaining notes are on the crystal's structure and ground state.", "r²SCAN puts the magnetic metals Cr, Fe and Co too low in energy beside many of their compounds, so one that has been made can seem unstable, most of all where that element is among its competing phases.", "r²SCAN can give a metal moments that are too large, or that the real one lacks, and can choose the wrong order."], "caution": "The crystal's structure or ground state is in some doubt; see the notes after the results.", "structure": {"cell": {"a": 9.258, "b": 9.64, "c": 10.384}, "sites": [["Gd", "8l", 0, 0.306, 0.235], ["Gd", "8m", 0.1853, 0, 0.1704], ["Gd", "8n", 0.2871, 0.3167, 0], ["Co", "4g", 0, 0.1662, 0], ["Co", "4i", 0, 0, 0.3942], ["Al", "2b", 0, 0.5, 0.5], ["Al", "2d", 0.5, 0, 0.5]], "relaxed_in": "r²SCAN", "starting_structure": "a calculated one from the Open Quantum Materials Database"}, "values": {"mean_charges_e": {"Gd": 0.87, "Co": -1.67, "Al": -1.86}, "charges_of_unlike_sites_e": {"Gd1": 0.64, "Gd2": 0.96, "Gd3": 1.0, "Co1": -1.73, "Co2": -1.61, "Al1": -2.06, "Al2": -1.66}, "mean_basin_volumes_Å3": {"Gd": 24.3, "Co": 24.6, "Al": 36.7}}, "ground_state": {"method": "r²SCAN", "program": "our DFT code", "energy_above_hull_meV_per_atom": 9, "magnetic_order": "antiferromagnetic", "kind_of_order_is_decided_in_this_method": false}, "notes_on_the_results": {"notes": ["The remaining notes are on the crystal's structure and ground state.", "The magnetic order is undecided, since the lowest states are too close to rank with confidence."]}, "run_times": {"this_property": ["Our DFT code, r²SCAN single point with Bader charges (36 atoms, 96 k-points, spin-polarised): 5.0 min on 16 vCPUs (AMD EPYC)."]}}